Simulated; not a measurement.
{"formula": "LaY2ScAs4", "space_group": "P2/m", "property": "plasma frequency and Fermi velocity", "method": {"name": "r²SCAN+rVV10", "program": "The DFT code and BoltzTraP2 26.3.1", "known_error": "In our tests on 28 metals, its plasma frequencies missed the measured ones by 13% in the median and were mostly too high, most of all in the magnets Fe and FeSn, at 1.7 and 2.6 times the measured."}, "notes": ["The sums over the Fermi surface are at 300 K, without spin–orbit coupling. The plasma frequency is Drude's, unscreened. All electrons are taken to have one mean free path λ, which isn't calculated. Correlations that make electrons heavier are left out."], "caution": "Some of these results are doubtful; see the notes after them.", "structure": {"cell": {"a": 7.129, "b": 4.124, "c": 7.14, "beta": 109.41}, "sites": [["La", "1a", 0, 0, 0], ["Y", "1f", 0, 0.5, 0.5], ["Y", "1g", 0.5, 0, 0.5], ["Sc", "1e", 0.5, 0.5, 0], ["As", "2m", 0.2638, 0, 0.7549], ["As", "2n", 0.2641, 0.5, 0.2546]], "relaxed_in": "r²SCAN+rVV10", "starting_structure": "a calculated one from the Alexandria database"}, "values": {"plasma_frequency_eV": 1.47, "rms_fermi_velocity_1e5_m_per_s": 5.02, "resistivity_times_mean_free_path_1e-16_ohm_m2": 118, "lowest_plasma_frequency_eV": 1.38, "highest_plasma_frequency_eV": 1.64, "resistivity_times_mean_free_path_along_best_axis_1e-16_ohm_m2": 99.2, "resistivity_times_mean_free_path_along_worst_axis_1e-16_ohm_m2": 131}, "ground_state": {"method": "r²SCAN+rVV10", "program": "dft", "energy_above_hull_meV_per_atom": 62, "magnetic_order": "none"}, "notes_on_the_results": {"notes": ["The plasma frequency is 1.64 eV along [10−1], 1.39 along [101] and 1.38 along b, with a root mean square of 1.47. On their own k-mesh, these sums have 0.081 states per eV and atom at the Fermi level.", "The resistivity times λ is 99.2 × 10⁻¹⁶ Ω m² along [10−1], 131 along [101] and 131 along b, with a harmonic mean of 118.", "A check of the slopes at some points suggests that the interpolation makes the plasma frequency about 4% too low.", "In this method it has few carriers, whose number rests on a slight overlap of the bands, so these figures are only rough."]}, "run_times": {"this_property": ["r²SCAN+rVV10 single point with band energies, 19 runs (8 atoms, 240 k-points): from 10 s (bands at 113 k-points) to 57 s (bands at 2,286 k-points) on 16 vCPUs (AMD EPYC), summing to 11 min.", "BoltzTraP2, band interpolation and Boltzmann transport, 4 runs (8 atoms, 5 bands): from 4 s (113 irreducible k-points) to 29 s (2,124 irreducible k-points) on 4 vCPUs (AMD EPYC), summing to 44 s.", "BoltzTraP2, band interpolation and Boltzmann transport, 2 runs (8 atoms, 5 bands): 80 s (5,590 irreducible k-points) and 17 min (16,005 irreducible k-points) on 32 vCPUs (AMD EPYC).", "Together these used 13 vCPU-hours."]}}